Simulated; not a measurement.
{"formula": "Ba3Sn2Bi3", "space_group": "C2/m", "property": "orbital make-up of the electronic states", "method": {"name": "r²SCAN+rVV10, with Löwdin's projections of the states", "program": "our DFT code", "known_error": "In our tests on 61 crystals, our DFT code and VASP agreed within 0.05 eV on a centre and 1 point on a share nine times in ten, but another choice of orbitals often changes a share by 10 to 60% of itself, and typically moves a centre by 0.1 eV, or by 0.3 for an early metal's d and 0.7 for a metal's p."}, "notes": ["Our DFT code projects the states on free atoms' orbitals, made orthogonal by Löwdin's method, and our own script averages over energy, so counts and shares are approximate.", "A shell's centre is the mean energy of the middle 80% of its filled states, over all its element's atoms, and its marks are the means around their 10% and 90% points. Its count includes its share of the bonds, so a formally empty shell has one too.", "Energies are from the Fermi level, and states are counted down to −17 eV. A shell may have gaps between its marks, so its centre is a mean and needn't be a level. Weight in a distant band can pull a mark far out, and the centre too.", "Densities of states are of both spins, and are converged to about 5%, except beside narrow peaks and in dips. Those at the Fermi level are averaged over about 0.1 eV, so beside a steep edge they take in its tail.", "The rest of the states lies in shells that aren't named, such as most elements' outer s, or in no orbital, as between the atoms. Most metals' empty p shells aren't projected on, so their neighbours' counts and shares take in part of that weight.", "The empty d shell of Ba is projected on for the shares, and not for the counts.", "The d shell of Ba is wide enough to take in part of the neighbours' states, so its weight at the Fermi level can be too high.", "These states are calculated without spin–orbit coupling, which would split Ba 5p, Bi 6p and Sn 5p."], "structure": {"cell": {"a": 23.846, "b": 4.995, "c": 5.045, "beta": 93.77}, "sites": [["Ba", "2a", 0, 0, 0], ["Ba", "4i", 0.1529, 0, 0.4944], ["Sn", "4i", 0.2729, 0, 0.1214], ["Bi", "2d", 0, 0.5, 0.5], ["Bi", "4i", 0.394, 0, 1.0018]], "relaxed_in": "r²SCAN+rVV10", "starting_structure": "a calculated one from the Alexandria database"}, "values": {"filled_shells": {"Ba 5p": {"electrons_per_atom": 6.0, "centre_eV": -14.02, "lower_mark_eV": -14.2, "upper_mark_eV": -13.5}, "Sn 5s": {"electrons_per_atom": 1.6, "centre_eV": -7.19, "lower_mark_eV": -9.4, "upper_mark_eV": -3.6}, "Sn 5p": {"electrons_per_atom": 3.0, "centre_eV": -2.41, "lower_mark_eV": null, "upper_mark_eV": -0.6}, "Bi 6s": {"electrons_per_atom": 1.9, "centre_eV": -10.59, "lower_mark_eV": -11.6, "upper_mark_eV": -8.0}, "Bi 6p": {"electrons_per_atom": 4.0, "centre_eV": -1.99, "lower_mark_eV": -4.4, "upper_mark_eV": -0.8}}, "states_at_the_fermi_level_per_eV_per_atom": 0.49, "mean_states_per_eV_per_atom_in_ranges_from_the_fermi_level": {"−1.5 to 0 eV": 0.59, "−0.3 to 0 eV": 0.4, "0 to 0.3 eV": 0.38, "0 to 1.5 eV": 0.41}, "shares_at_the_fermi_level_percent": {"Bi 6p": 43, "Sn 5p": 27, "Ba 5d": 20, "Bi 6s": 3, "Sn 5s": 3, "the rest": 4}, "states_at_the_fermi_level_per_eV_per_atom_of_its_element": {"Ba 5d": 0.26, "Sn 5s": 0.053, "Sn 5p": 0.53, "Bi 6s": 0.04, "Bi 6p": 0.57}}, "ground_state": {"method": "r²SCAN+rVV10", "program": "our DFT code", "energy_above_hull_meV_per_atom": 53, "magnetic_order": "none"}, "notes_on_the_results": {"notes": ["Part of Sn 5p lies far down, among the s bands, which pull its lower mark down to −7.2 eV, so that isn't given as a value.", "Within 1.5 eV of the Fermi level the density of states, per eV and atom and averaged over about 0.1 eV, is highest (1.16) at −1.40 eV. It stays above half of that from −2.08 to −1.02 eV, which reaches beyond those 1.5 eV. Within 1.5 eV of the Fermi level it is lowest (0.21) at +0.40 eV."]}, "run_times": {"this_property": ["Our DFT code, r²SCAN+rVV10 single point with density of states, 2 runs (8 atoms, 7×7×7 k-mesh, 2,548-point k-mesh for the density of states): 84 s to 2.1 min each on 16 vCPUs (AMD EPYC).", "Of these, the runs added for the analysis of the shells (methods run: r²SCAN+rVV10) used 33 vCPU-minutes.", "Of these, the runs added for the analysis of the Fermi level (methods run: r²SCAN+rVV10) used 22 vCPU-minutes.", "A calculation may also rest on runs that weren't added for it."]}}